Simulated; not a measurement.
{"fragment": "Cl", "formula": "Cl", "covered_by": "O*, 8 in the cell, or 7.6 a nm²", "face": "δ-Ni₂Si(100)", "about": "Part of a network of reactions for the thermal atomic layer deposition of Ni2Si on itself. The slab was cut from the crystal at rev-vdW-DF2's lattice (a = 5.016, b = 3.715, c = 7.040 Å), and is 6.9 Å thick, with its lowest 44% of atoms held and Ni outermost. In rev-vdW-DF2 it had the lowest surface energy, by only 1 to 3%, of 57 endings of 9 low-index faces that aren't polar, each in its smallest cell, at chemical potentials midway between those of the film's equilibria with its two neighbouring solids. In rev-vdW-DF2's tests of this slab with Cl, CO and an adatom, a finer k-mesh than the energies' moved an energy of adsorption by up to 0.007 eV (0.5%), a wider cell (where the site was the same) by 0.009 eV (0.7%), and more held layers by 0.07 eV (5.0%), where the percentages are of those energies' mean size. The film is taken to be this form of the crystal, though it may grow in another, or be amorphous.", "method": "Plane-wave PAW DFT in our DFT code. rev-vdW-DF2 made the structures and vibrations, from starts that learned potentials proposed, and r²SCAN+rVV10, optB88-vdW and RPBE are single points on those structures. optB88-vdW is close kin to rev-vdW-DF2, so their agreement shows little. RPBE has no dispersion, so it binds large fragments too weakly, to the slab and to each other. A star marks what is adsorbed. Energies are electronic, with no zero-point energy unless they say so. PET-MAD ran with D3 dispersion. The slab is Ni48Si24, with its lowest 32 atoms held, in a cell of 1.05 nm² by 22.5 Å, with a dipole correction. Its k-mesh is 2×2 shifted for structures and 3×3 for energies, which are extrapolated from a Gaussian smearing of 0.2 eV. Each energy had a search for lower electronic states. rev-vdW-DF2's also tested for a magnet, and the other methods have spin only where it found one. In a bond or a structure the slab's atoms are marked (s) and the layer's (l), and z is from the slab's highest atom under the layer alone. Atoms count as bonded within 1.22 times the sum of their covalent radii plus 0.1 Å, and hollows of different stacking aren't told apart. Wavenumbers are with the slab held still, so by the reduced mass the stretch of a bond to one of its atoms is too low, by up to about half where that atom is much the lighter. The layer is held still too, so the stretch of a heavy atom's bond to one of its light atoms can be several times too low. The layer's copies are spectators, and whatever the equation names is added to them. Every structure has that same count, which stay whole on the slab but are arranged anew, and its energy is taken against the layer alone, as its own search arranged it, which needn't be the lowest way. What is added can squeeze the spectators into the rest of a small cell, which can cost more than on a wide face at this coverage. Only a metal atom that is added, bare or in a complex, may bond to spectators, and not if one of its ligands is their like. Any other bond to one counts as another species, and so as another step. Whether such a layer would form, or last at a process's temperature, isn't tested here.", "the_layer_alone_in_rev-vdW-DF2": {"copies_by_their_bonds": {"O to 2 Ni and 1 Si": 5, "O to 1 Ni and 1 Si": 2, "O to 2 Si": 1}, "it_rebuilds_the_face": "It moves atoms of the slab by up to about 1.4 Å."}, "known_errors": ["Against 9 binding energies of H, O and small molecules on Ru, Rh and Ir, derived from measurements, the mean absolute error was 0.33 eV (29% of the mean size) in rev-vdW-DF2, 0.49 (43%) in r²SCAN+rVV10, 0.33 (29%) in optB88-vdW and 0.29 (25%) in RPBE. In rev-vdW-DF2, all of them were too strong. RPBE's error is mostly that of NH₃ and two alkanes, which it binds too weakly or not at all. In rev-vdW-DF2, 7 differences between them of over 0.2 eV (0.61 on average) were 25% off, and 100% had the right sign. So rev-vdW-DF2 missed our pass mark (0.2 eV and 25%, with differences under 50% off and 85% right in sign). Trends between faces are barely tested. No measured case had a halogen, a precursor or a large ligand, or was on Mo or a compound.", "That check is of clean faces. Among spectators only two values were checked, water's binding among O on Ru and CO's barrier to burning among O on Rh (with 0.44 of a layer, against the measured 0.5), and the mean absolute error was 0.18 eV (20% of the mean size) in rev-vdW-DF2, 0.33 (37%) in r²SCAN+rVV10, 0.18 (21%) in optB88-vdW and 0.27 (30%) in RPBE. These are too few for a pass.", "A lower arrangement may exist. A fragment that is no step's reactant has seldom had such a start.", "Of 161 random states and tops on covered faces, a search twice as long from another seed found one lower by over 0.1 eV for 29 (18%), by 1.12 eV at most, and only a higher one for 25. It found one for 1 of the 2 that had none.", "In 14 random cases with no spin in the narrower cells, VASP's r²SCAN+rVV10 gave the saddles' heights over their two ends within 0.008 eV of this program's on average (1.0% of their mean size), and 0.04 eV at worst."], "search": "The learned potential PET-MAD relaxed 120 starts, and then 64 changes to the lowest. Another learned potential relaxed the lowest again. DFT relaxed 4 of the proposed structures.", "reaction": "Cl(g) → Cl*", "its_energy_eV": {"covered": {"rev-vdW-DF2": -3.47, "r²SCAN+rVV10": -3.71, "optB88-vdW": -3.44, "RPBE": -3.01, "range": "0.70 eV, 21% of their mean size (0.27 eV without RPBE)", "signs": "agree"}, "clean": {"rev-vdW-DF2": -3.56, "r²SCAN+rVV10": -3.69, "optB88-vdW": -3.51, "RPBE": -3.08}}, "rise_from_the_clean_face_eV": {"rev-vdW-DF2": 0.09, "r²SCAN+rVV10": -0.02, "optB88-vdW": 0.07, "RPBE": 0.07, "range": "0.11 eV, of values near zero (0.11 eV without RPBE)", "signs": "too near zero to tell"}, "in_rev-vdW-DF2": {"bonded": "Cl to 1 Ni and 1 Si", "bonded_on_the_clean_face": "Cl to 2 Ni", "bonds_to_the_slab_Å": {"Cl1–Si(s)": [2.16], "Cl1–Ni(s)": [2.29]}, "bader_charge_e": -0.6, "work_function_eV": {"the_layer_alone": 6.02, "with_it": 5.97}, "wavenumbers_cm-1": "99 181 301", "to_the_nearest_spectators_Å": ["Cl1–O(l) 2.98", "Cl1–O(l) 3.06", "Cl1–O(l) 3.06"], "structure_Å": "Cl1 0.00 0.00 1.85; Si(s) -1.37 -0.55 0.27; Ni(s) 0.55 0.59 -0.29; O(l) -2.79 0.10 0.80; O(l) -1.36 -2.14 0.13; O(l) 2.42 0.74 0.13"}, "notes_on_the_results": {"doubts": ["Cl*, with the layer, moves an atom of the slab by about 1.69 Å, so it doesn't simply lie on the face as that was cut."]}, "run_times": ["a search for a fragment's layers with the learned potential PET-MAD (92 atoms): 3,345 s on 16 vCPUs (AMD EPYC).", "anneals by molecular dynamics, and relaxations with a learned potential, and not DFT (80 atoms): 107 s on one shared H100.", "relaxations with a learned potential, and not DFT, 2 runs (80 to 81 atoms): 1 to 2 s each on one shared H100.", "rev-vdW-DF2 relaxation of a slab in our DFT code, 9 runs (80 to 81 atoms): 50 to 191 s each on 16 vCPUs (AMD EPYC, Intel Xeon).", "rev-vdW-DF2 single point on a slab in our DFT code, with a search for lower electronic states, 4 runs (80 to 81 atoms): 47 to 316 s each on 16 vCPUs (AMD EPYC, Intel Xeon).", "a search for a fragment's poses with the learned potential PET-MAD (73 atoms): 44 s on 16 vCPUs (AMD EPYC).", "a search for a fragment's poses among spectators with the learned potential PET-MAD (81 atoms): 513 s on 16 vCPUs (AMD EPYC).", "r²SCAN+rVV10 single point on a slab in our DFT code, with a search for lower electronic states, 2 runs (80 to 81 atoms): 192 to 217 s each on 16 vCPUs (AMD EPYC).", "optB88-vdW single point on a slab in our DFT code, with a search for lower electronic states, 2 runs (80 to 81 atoms): 50 to 83 s each on 16 vCPUs (AMD EPYC, Intel Xeon).", "RPBE single point on a slab in our DFT code, with a search for lower electronic states, 2 runs (80 to 81 atoms): 52 to 86 s each on 16 vCPUs (AMD EPYC).", "rev-vdW-DF2 force constants of an adsorbate by finite differences in our DFT code (81 atoms): 106 s on 16 vCPUs (Intel Xeon)."]}